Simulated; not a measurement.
{"material": "amorphous Si₅₀K₂₉P₂₁ oxide", "nominal_atomic_percent": {"K": 10.86, "O": 62.55, "P": 7.87, "Si": 18.73}, "how_its_cells_were_made": "The learned potential PET-MAD-S 1.6 cooled 6 melts of about 98 atoms (starting temperature 3200 to 4100 K) at 70 to 91 K/ps, with its pressure corrected to DFT's, to 45% of their starting temperature, and then to 300 K in a few ps. VASP, in r²SCAN+rVV10 without spin, then relaxed each glass's atoms and volume at 0 K. Springs kept the hot anions from pairing. So fast a quench leaves more disorder than a real glass has, and the composition may really crystallise or unmix.", "cell": "Number 4 of 6. One cell's values scatter about the glass's.", "atoms_in_the_cell": {"K": 12, "O": 64, "P": 8, "Si": 19}, "structure": {"method": "A learned potential's quench, last relaxed in r²SCAN+rVV10 by our DFT code.", "cubic_cell_side_angstrom": 11.62, "positions_angstrom": {"K": [[8.83, 4.19, 10.88], [2.39, 1.74, 9.33], [7.11, 11.02, 7.96], [9.62, 7.5, 5.42], [10.75, 10.44, 2.0], [4.84, 8.64, 3.51], [1.44, 9.46, 4.54], [10.29, 8.44, 8.99], [0.5, 4.17, 0.54], [3.96, 5.33, 10.08], [9.5, 0.2, 10.72], [4.05, 0.79, 4.28]], "O": [[8.99, 1.44, 7.3], [2.63, 7.46, 2.46], [6.66, 2.79, 7.23], [2.57, 10.27, 9.91], [8.4, 11.11, 1.41], [6.34, 0.72, 0.77], [6.91, 0.55, 3.18], [10.5, 9.86, 4.58], [9.2, 9.81, 6.82], [6.7, 4.68, 8.87], [7.63, 9.41, 9.86], [11.31, 4.68, 7.91], [4.0, 4.27, 5.34], [1.45, 4.11, 9.87], [5.46, 6.43, 5.03], [4.45, 5.83, 7.37], [9.46, 1.41, 3.13], [11.17, 6.24, 3.16], [4.82, 6.73, 1.02], [10.1, 2.33, 0.63], [3.28, 4.44, 1.05], [10.68, 3.63, 2.9], [7.25, 2.33, 9.61], [6.39, 5.12, 11.51], [9.01, 3.97, 6.74], [2.76, 8.53, 7.42], [1.56, 6.44, 8.47], [7.03, 6.06, 2.12], [2.25, 2.23, 1.5], [2.28, 6.49, 0.39], [7.04, 6.4, 7.12], [2.35, 6.38, 5.96], [4.35, 2.38, 0.17], [6.33, 4.31, 3.89], [1.47, 0.16, 0.14], [6.29, 7.06, 9.37], [8.56, 11.38, 5.04], [1.62, 11.56, 2.89], [2.05, 9.26, 0.56], [9.49, 7.98, 2.45], [6.88, 7.63, 0.17], [3.84, 10.17, 5.55], [4.99, 9.04, 10.42], [11.11, 2.47, 6.46], [10.79, 0.09, 6.21], [7.85, 2.22, 5.03], [6.07, 10.13, 1.97], [2.27, 4.17, 7.38], [11.54, 9.95, 10.63], [4.83, 3.01, 8.91], [3.79, 0.15, 1.33], [0.12, 7.85, 1.4], [4.48, 10.38, 8.18], [4.42, 2.83, 2.69], [0.25, 7.96, 6.64], [8.16, 3.51, 2.1], [10.09, 5.98, 0.9], [8.82, 5.25, 3.9], [5.32, 8.36, 6.8], [4.02, 5.56, 3.1], [4.69, 0.09, 10.42], [8.71, 6.22, 9.02], [11.02, 4.82, 5.27], [11.16, 1.02, 8.56]], "P": [[7.29, 6.1, 8.65], [6.98, 11.28, 1.8], [9.76, 10.55, 5.66], [3.63, 2.99, 1.46], [10.56, 1.23, 7.25], [6.29, 3.1, 8.78], [6.3, 6.31, 0.74], [10.46, 7.02, 1.9]], "Si": [[10.43, 4.94, 3.77], [6.53, 8.44, 10.36], [4.94, 5.05, 4.27], [1.62, 7.39, 7.1], [10.64, 4.05, 6.63], [9.61, 2.66, 2.07], [4.02, 9.41, 6.91], [7.58, 4.75, 2.97], [8.21, 0.98, 4.03], [4.17, 10.28, 9.77], [8.11, 2.65, 6.55], [3.4, 6.09, 1.67], [1.22, 4.83, 8.52], [1.38, 10.28, 11.05], [1.72, 7.82, 1.15], [3.22, 5.12, 6.5], [4.82, 0.78, 0.26], [5.51, 6.79, 6.6], [2.19, 0.52, 1.56]]}}, "density": {"method": "The volume that VASP's r²SCAN+rVV10 gave after the learned potential's quench.", "known_error": "It was 4% from the measured density (root mean square) in 45 oxide glasses and dense films.", "g_per_cm3": 2.41}, "thermal_conductivity": {"method": "Calculated by the harmonic theory of Allen and Feldman, in r²SCAN+rVV10 without spin, by our plane-wave PAW DFT code. That relaxed the cell's atoms again at its volume, to 0.003 eV/Å, and found its force constants by perturbation theory, at 500 eV and Γ. They were interpolated to 4×4×4 wavevectors, with the long-ranged forces of the Born charges. A mode's diffusivity sums its couplings to the others by the heat flux, and we gave that sum's delta function a Gaussian's standard deviation of 1.3 meV, which is four spacings of the lower half of the modes. The modes have Bose–Einstein statistics, and the structure is frozen at every temperature. Anharmonicity, the long free paths of sound waves, any electrons' heat and a film's interfaces are left out.", "known_error": "It usually reads low, and it failed its check on films. For about 55 bulk oxide glasses at room temperature, it gave a median 0.8 of the measured value, and 0.65 to 1.1 for eight in ten. About a quarter of those were measured as diffusivities, which we multiplied by our own heat capacities. For 19 oxide and nitride films the median was 0.8 too, but that range was 0.5 to 1.6, and it predicted the changes between one laboratory's films no better than assuming none. In–Zn and In–Ga–Zn oxides read 0.45 to 0.75, and no oxide of Hf or Zr could be checked. Other temperatures are nearly unchecked, and the cold values can be much lower still, as Si₃N₄'s was at 100 K.", "at_300_k_w_per_m_k": 0.515, "along_x_y_and_z_at_300_k_w_per_m_k": [0.495, 0.529, 0.519], "by_temperature_w_per_m_k": {"100 K": 0.307, "150 K": 0.387, "200 K": 0.442, "250 K": 0.483, "300 K": 0.515, "400 K": 0.56, "500 K": 0.59, "600 K": 0.61}}, "dielectric_response": {"method": "Perturbation theory in r²SCAN+rVV10 by our DFT code, on a shifted 2×2×2 mesh, with the ions' part from the harmonic modes at Γ. One soft mode can dominate that part in a cell.", "known_error": "These weren't themselves checked against measurements. In 356 oxide cells both constants were a median 2% above those of a method in VASP, whose static constant erred by about 25% against measured oxides. That one was 1.6 to 1.8 times too high for five of nine films with much La or Zr, and only 0.4 to 0.6 of the four highest measured constants, those of Nb₂O₅, SrTa₂O₆, LaLuO₃ and a bismuth borate.", "electronic_dielectric_constant": 2.23, "static_dielectric_constant": 5.81, "mean_born_charges_e": {"K": 1.19, "O": -1.54, "P": 3.27, "Si": 3.07}}, "run_times": ["r²SCAN+rVV10 relaxation, perturbation theory with a field and Allen–Feldman sums in our DFT code (103 atoms): 505 s on 16 vCPUs (AMD EPYC)."]}